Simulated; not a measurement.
{"formula": "RbInUCl6", "space_group": "P-31c", "property": "effective masses", "method": {"name": "r²SCAN+U without spin–orbit coupling or phonons, as the bare bands' conductivity masses, averaged over each edge's carriers at 300 K", "program": "The DFT code and BoltzTraP2 26.3.1"}, "notes": ["A carrier's mass is the harmonic mean over directions.", "The distance to the next band is the least at one k-point, among the states within 0.1 eV of the edge.", "A density-of-states mass is that of one band with both spins which would hold as many carriers.", "The moments are held in their order, which a real crystal may have lost at 300 K. Another order, even of nearly the same energy, can halve or double a heavy mass.", "Values are capped at 50 mₑ. A heavier mass is only rough, and the interpolation's noise can make it far too light.", "These masses can depend strongly on the U, and with the same U two codes differed by a quarter in one of our tests. Real carriers in such a crystal may hop as small polarons, which are left out.", "In reality an actinide's 5f bands are much changed by spin–orbit coupling and by correlation, which are left out, so the figures for any edge that is made of them are only a rough guide.", "Coordinates of k are in the reciprocal axes of the conventional cell.", "The remaining notes are on the crystal's structure and ground state.", "The ground state's moments on uranium are the spins alone, without the orbital moments that spin–orbit coupling brings. The real moments on uranium, and their order, may be quite different, or they may vanish.", "In our tests on UO₂, CeO₂ and CeF₃, the gap in r²SCAN+U was about 1 to 3 eV too narrow (against the measured gaps in Chen and Kaltsoyannis, J. Phys. Chem. C 126, 11426, 2022; Lukens et al., Chemical Science, 2023; and Itoh et al., Journal of Luminescence, 2009).", "With spin–orbit coupling a gap in r²SCAN+U is usually too narrow, so it needn't be nearer the real one than the gap without.", "r²SCAN+U can choose the wrong magnetic order, or give one to a crystal that really has none."], "caution": "Some of these results are doubtful; see the notes after them.", "values": {"electron_mass_mₑ": "over 50", "electron_masses_by_direction_mₑ": {"in the ab plane": "over 50", "along c": "over 50"}, "electron_density_of_states_mass_mₑ": 21, "effective_density_of_conduction_states_at_300_K_per_cm3": 2.4e+21, "conduction_bottom_at": "near k = (0.33, 0.33, 0.06)", "distance_to_the_next_conduction_band_of_its_spin_eV": 0.0, "distance_to_the_conduction_bottom_of_the_other_spin_eV": 0.89, "hole_mass_mₑ": 4.5, "hole_masses_by_direction_mₑ": {"in the ab plane": 3.1, "along c": 42}, "hole_density_of_states_mass_mₑ": 3.1, "effective_density_of_valence_states_at_300_K_per_cm3": 1.4e+20, "valence_top_at": "Γ", "distance_to_the_next_valence_band_of_its_spin_eV": 0.0, "distance_to_the_valence_top_of_the_other_spin_eV": 0.43}, "structure": {"cell": {"a": 7.784, "c": 12.698}, "sites": [["Rb", "2b", 0, 0, 0], ["In", "2c", "1/3", "2/3", 0.25], ["U", "2d", "2/3", "1/3", 0.25], ["Cl", "12i", 0.0505, 0.3924, 0.6313]], "relaxed_in": "r²SCAN+U (U = 1 eV on uranium)", "starting_structure": "a calculated one from the Alexandria database"}, "ground_state": {"method": "r²SCAN+U", "program": "dft", "energy_above_hull_meV_per_atom": 73, "magnetic_order": "ferromagnetic", "kind_of_order_is_decided_in_this_method": false}, "notes_on_the_results": {"notes": ["Electrons, whose edge lies at a point near k = (0.33, 0.33, 0.06): 230 mₑ in the ab plane and 180 along c, with a harmonic mean of 210. Their density-of-states mass, that of one band with both spins which would hold as many carriers as all their valleys do, is 20.7 mₑ. At the edge's own wavevector, the next band of its spin lies 0.03 eV higher. Among the states within 0.1 eV of the edge, that vertical distance falls to zero. The other spin's edge lies about 0.89 eV higher.", "The gap of these bands, 1.69 eV, is well under HSE06's, 2.95, so their edges may be other states than the real ones, or have other shapes.", "The remaining notes are on the crystal's structure and ground state.", "The magnetic order is undecided, since the lowest states are too close to rank with confidence. The spins lie 7.8 Å or more apart and hardly couple, so they would be paramagnetic at all but the lowest temperatures."], "on_the_method": {"known_error": "We have no test on magnets or on bands as narrow as its electrons' and holes', whose masses depend strongly on the functional and the U, and whose real carriers often hop as small polarons."}}, "run_times": {"this_property": ["r²SCAN+U single point with band energies, 4 runs (18 atoms, 75 k-points, spin-polarised): from 30 s (bands at 16 k-points) to 3.3 min (bands at 320 k-points) on 16 vCPUs, summing to 6.4 min.", "BoltzTraP2, band interpolation and Boltzmann transport (18 atoms, 12 bands, 85 irreducible k-points): 3 s on 4 vCPUs (AMD EPYC).", "Together these used 1.7 vCPU-hours."]}}